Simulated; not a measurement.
{"formula": "CoPd4Al5", "space_group": "P4/mmm", "property": "magnetic moments under pressure", "method": {"name": "r²SCAN, from cells of slightly less and more volume with the shape and atoms relaxed, at 0 K", "program": "dft", "known_error": "In our tests of r²SCAN on three strongly magnetic metals, the net moment's fall with pressure was within 12% of the measured one in two of them, but three times too small in YFe₂, and in 29 crystals whose d ln m/d ln V was 1 or more, another meta-GGA found no magnetic order in half, and typically differed by a factor of two in the rest."}, "notes": ["The remaining notes are on the crystal's structure and ground state.", "r²SCAN puts the magnetic metals Cr, Fe and Co too low in energy beside many of their compounds, so one that has been made can seem unstable, most of all where that element is among its competing phases.", "r²SCAN can give a metal moments that are too large, or that the real one lacks, and can choose the wrong order."], "structure": {"cell": {"a": 3, "c": 15.202}, "sites": [["Co", "1a", 0, 0, 0], ["Pd", "2g", 0, 0, 0.1925], ["Pd", "2g", 0, 0, 0.3956], ["Al", "1d", 0.5, 0.5, 0.5], ["Al", "2h", 0.5, 0.5, 0.0879], ["Al", "2h", 0.5, 0.5, 0.2946]], "relaxed_in": "r²SCAN", "starting_structure": "a calculated one from the Alexandria database"}, "values": {"log_moment_slope_with_log_volume": 1.71, "hydrostatic_bulk_modulus_GPa": 170}, "ground_state": {"method": "r²SCAN", "program": "dft", "energy_above_hull_meV_per_atom": 38, "magnetic_order": "ferromagnetic"}, "notes_on_the_results": {"notes": ["With 2% less and more volume (steps of 0.02 in ln V), and the shape and atoms relaxed, in the same magnetic order, the pressure changes by +3.57 and −3.25 GPa, which is a bulk modulus of 170 GPa. Each 1% of volume changes a by 0.34% and c by 0.31%.", "The integral of the spin density's size, which is 0.13 μB per atom, changes by −3.37% when squeezed and by +3.48% when stretched, so d ln m/d ln V is 1.71. The net moment changes by −0.033 and +0.034 μB per formula unit."]}, "run_times": {"this_property": ["r²SCAN relaxation in a fixed cell, 7 runs (10 atoms, 676 k-points, spin-polarised): from 18 s to 32 s (both of those: 3 steps) on 16 vCPUs (AMD EPYC), summing to 2.6 min."]}}